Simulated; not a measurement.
{"formula": "TaW2Si6", "space_group": "C222", "property": "orbital make-up of the electronic states", "method": {"name": "r²SCAN, with Löwdin's projections of the states", "program": "our DFT code", "known_error": "In our tests on 61 crystals, our DFT code and VASP agreed within 0.05 eV on a centre and 1 point on a share nine times in ten, but another choice of orbitals often changes a share by 10 to 60% of itself, and typically moves a centre by 0.1 eV, or by 0.3 for an early metal's d and 0.7 for a metal's p."}, "notes": ["Our DFT code projects the states on free atoms' orbitals, made orthogonal by Löwdin's method, and our own script averages over energy, so counts and shares are approximate.", "A shell's centre is the mean energy of the middle 80% of its filled states, over all its element's atoms, and its marks are the means around their 10% and 90% points. Its count includes its share of the bonds, so a formally empty shell has one too.", "Energies are from the Fermi level, and states are counted down to −17 eV. A shell may have gaps between its marks, so its centre is a mean and needn't be a level. Weight in a distant band can pull a mark far out, and the centre too.", "Densities of states are of both spins, and are converged to about 5%, except beside narrow peaks and in dips. Those at the Fermi level are averaged over about 0.1 eV, so beside a steep edge they take in its tail.", "The rest of the states lies in shells that aren't named, such as most elements' outer s, or in no orbital, as between the atoms. Most metals' empty p shells aren't projected on, so their neighbours' counts and shares take in part of that weight.", "These states are calculated without spin–orbit coupling, which would split Ta 5d and W 5d."], "structure": {"cell": {"a": 4.677, "b": 8.044, "c": 6.538}, "sites": [["Ta", "2a", 0, 0, 0], ["W", "4k", 0.25, 0.25, 0.665], ["Si", "4g", 0, 0.338, 0], ["Si", "8l", 0.2418, 0.4186, 0.3343]], "relaxed_in": "r²SCAN", "starting_structure": "a calculated one from the Alexandria database"}, "values": {"filled_shells": {"Ta 5d": {"electrons_per_atom": 4.6, "centre_eV": -3.41, "lower_mark_eV": -8.3, "upper_mark_eV": -0.7}, "W 5d": {"electrons_per_atom": 5.4, "centre_eV": -3.55, "lower_mark_eV": -7.9, "upper_mark_eV": -0.9}, "Si 3p": {"electrons_per_atom": 2.7, "centre_eV": -5.3, "lower_mark_eV": -10.6, "upper_mark_eV": -2.2}}, "states_at_the_fermi_level_per_eV_per_atom": 0.21, "mean_states_per_eV_per_atom_in_ranges_from_the_fermi_level": {"−1.5 to 0 eV": 0.27, "−0.3 to 0 eV": 0.24, "0 to 0.3 eV": 0.23, "0 to 1.5 eV": 0.23}, "shares_at_the_fermi_level_percent": {"W 5d": 52, "Ta 5d": 23, "Si 3p": 14, "the rest": 11}, "states_at_the_fermi_level_per_eV_per_atom_of_its_element": {"Ta 5d": 0.44, "W 5d": 0.5, "Si 3p": 0.044}}, "ground_state": {"method": "r²SCAN", "program": "our DFT code", "energy_above_hull_meV_per_atom": 55, "magnetic_order": "none"}, "notes_on_the_results": {"notes": ["Within 1.5 eV of the Fermi level the density of states, per eV and atom and averaged over about 0.1 eV, is highest (0.66) at the upper end of that range. Within 1.5 eV of the Fermi level it is lowest (0.033) at +0.70 eV."]}, "run_times": {"this_property": ["Our DFT code, r²SCAN single point with density of states (9 atoms, 486 k-points, 2,560-point k-mesh for the density of states): 29 s on 16 vCPUs (AMD EPYC)."]}}